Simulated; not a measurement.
{"formula": "KTl2PrI6", "space_group": "R3", "property": "band gap", "method": {"name": "HSE06, without phonons or spin–orbit coupling, but for the values that name the coupling", "program": "our DFT code", "known_error": "In our tests on ten halides of Tl or Pb, HSE06 without spin–orbit coupling missed the measured gap by 0.3 eV on average, either way."}, "notes": ["Real 4f levels can lie within the gap, and absorb light below it.", "In our tests on five halides of Tl or Pb, HSE06's gap with the coupling was 0.4 to 1.0 eV narrower than the measured one.", "Coordinates of k are in the reciprocal axes of the conventional cell.", "The remaining notes are on the crystal's structure and ground state.", "Pr is calculated as trivalent, with its 4f electrons held in the core, so their moment and levels are left out. Its PAW file is pslibrary's, regenerated with an added f projector that was set by agreement with VASP.", "The ground state's values with spin–orbit coupling are our DFT code's without it, plus the changes that VASP finds in r²SCAN, since our DFT code can't add it with our PAW files that hold 4f electrons in the core."], "caution": "The crystal's structure or ground state is in some doubt; see the notes after the results.", "values": {"band_gap_eV": 3.66, "gap_type": "indirect", "valence_top_at": "Γ", "conduction_bottom_at": "zone-boundary point k = (0.5, 0, 0.5)", "least_direct_gap_eV": 3.73, "least_direct_gap_at": "Γ", "band_gap_with_spin_orbit_eV": 3.49, "least_direct_gap_with_spin_orbit_eV": 3.55}, "structure": {"cell": {"a": 8.661, "c": 21.521}, "sites": [["K", "3a", 0, 0, 0], ["Tl", "3a", 0, 0, 0.2031], ["Tl", "3a", 0, 0, 0.7194], ["Pr", "3a", 0, 0, 0.5124], ["I", "9b", -0.0002, 0.7148, 0.6038], ["I", "9b", 0.0555, 0.3415, 0.1007]], "relaxed_in": "r²SCAN+rVV10", "starting_structure": "a calculated one from the Alexandria database"}, "ground_state": {"method": "r²SCAN+rVV10", "program": "our DFT code", "energy_above_hull_meV_per_atom": 69, "band_gap_eV": 3.2, "band_gap_with_spin_orbit_eV": 3.03, "magnetic_order_without_4f_moments": "none"}, "notes_on_the_results": {"notes": ["The gap with spin–orbit coupling is HSE06's, less the 0.17 eV that the coupling takes from the gap in VASP's r²SCAN on this structure. That is only an estimate, and may be too wide, since VASP's band edges weren't searched for. The least direct gap with it is estimated in the same way. The coupling can't be added in our DFT code, since our PAW files with 4f electrons in the core are only scalar-relativistic.", "The remaining notes are on the crystal's structure and ground state.", "The ground state's band edges weren't searched for again with spin–orbit coupling, so its gap with that may be too wide."]}, "run_times": {"this_property": ["Our DFT code, HSE06 single point with band energies (10 atoms, 16 k-points, bands at 2 k-points): 60 s on 16 vCPUs (Intel Xeon)."]}}